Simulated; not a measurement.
{"formula": "MoTe2", "space_group": "R3m", "property": "point defect", "of": {"defect": "Mo on Te's site", "site": ["Te", "3a", 0, 0, 0.4174]}, "method": {"name": "HSE06 supercell at one k-point, with the atoms held where r²SCAN+rVV10 left them after a search in PBEsol, and corrected for its size", "program": "VASP 6.6.1, with our DFT code for the band gap and the permittivities, and pydefect 0.10.1 for the correction", "known_error": "This sort of defect wasn't checked systematically, but donors' levels deeper than 0.1 eV were 0.3 eV from measured ones on average, and anion vacancies' 0.5 eV."}, "notes": ["Charges from +2 to −2 were calculated, in a supercell of 48 atoms whose images lie 10.8 Å apart. There, at one mean-value k-point, away from Γ, VASP relaxed 18 defect structures with PBEsol, and then, with r²SCAN+rVV10, the best at each charge that the defect held. A relaxation stops, often at its first step in the second functional, once it is predicted to gain under 4 meV more in the first or 8 meV in the second, and that gain is counted. One that runs out of steps may have up to 50 meV left. The size correction (after Kumagai and Oba) uses a static permittivity of 9 to 20 by axis. Of two sites it is on the one that is lowest at a charge of 0, by 0.02 eV in PBEsol. Its other charges were started only there, and on another site its levels may differ.", "An electron that might trap itself beside it wasn't sought. Only the nearest neighbours are listed, so longer bonds may be left out.", "The remaining notes are on the crystal's structure and ground state.", "Without spin–orbit coupling, a narrow gap in r²SCAN+rVV10 of a compound of Sb, Te, Hg or Tl can be too wide as well as too narrow."], "caution": "Some of these results are doubtful; see the notes after them.", "structure": {"cell": {"a": 3.546, "c": 21.336}, "sites": [["Mo", "3a", 0, 0, 0], ["Te", "3a", 0, 0, 0.2494], ["Te", "3a", 0, 0, 0.4174]], "relaxed_in": "r²SCAN+rVV10", "starting_structure": "a calculated one from the Alexandria database"}, "values": {"host_band_gap_eV": 1.25, "stable_charges": [2, 1, 0, -1], "transition_levels": [{"charges": "+2/+1", "above_valence_band_eV": 0.11, "below_conduction_band_eV": 1.14}, {"charges": "+1/0", "above_valence_band_eV": 0.29, "below_conduction_band_eV": 0.96}, {"charges": "0/-1", "above_valence_band_eV": 0.67, "below_conduction_band_eV": 0.58}]}, "ground_state": {"method": "r²SCAN+rVV10", "program": "our DFT code", "energy_above_hull_meV_per_atom": 0, "magnetic_order": "none"}, "notes_on_the_results": {"notes": ["VASP then ran HSE06 on five of the defect's structures and on the perfect cell, with the atoms held. Those are the states that were stable in r²SCAN or might become so, and the hybrid hasn't tested any other charge. The valence-band top is the perfect cell's highest level, moved by r²SCAN's step from its k-point to the true top, and the gap of 1.2 eV is HSE06's by our DFT code. These values leave out spin–orbit coupling, which narrows the ground state's gap by 0.02 eV.", "As the Fermi level rises through the gap, the defect's charge goes from +2 to +1, then 0, then −1. (+2/+1) lies 0.11 eV above the valence-band top and 1.14 eV below the conduction-band bottom. (+1/0) lies 0.29 eV above the valence-band top and 0.96 eV below the conduction-band bottom. (0/−1) lies 0.67 eV above the valence-band top and 0.58 eV below the conduction-band bottom.", "Counting from the valence-band top, the study from r²SCAN+rVV10's energies, in the same gap, has (+2/+1) at 0.20 eV; (+1/0) at 0.37 eV; (0/−1) at 0.76 eV.", "At a charge of 0, it has 3 Mo at 2.44 to 2.87 Å and 3 Te at 2.78 to 2.91 Å, where Te had 3 Mo at 2.72 Å, and lies 1.1 Å off the site. At a charge of −1, with one unpaired electron and 39% of the atoms' spin on one Mo, it has 3 Mo at 2.44 to 2.89 Å and 3 Te at 2.92 Å, where Te had 3 Mo at 2.72 Å, and lies 1.0 Å off the site. At a charge of +1, with one unpaired electron and 68% of the atoms' spin on four Mo, it has 3 Mo at 2.47 to 2.79 Å and 3 Te at 2.77 to 2.98 Å, where Te had 3 Mo at 2.72 Å, and lies 1.0 Å off the site. At a charge of +2, it has 3 Mo at 2.50 Å and 1 Te at 2.78 Å, where Te had 3 Mo at 2.72 Å, and lies 0.7 Å off the site.", "Where Mo has a partly filled d or f shell, its levels are less sure, since its structures and spins are r²SCAN's, and a hybrid too can misplace such a shell. That near the valence-band top, and at so high a charge, (+2/+1) may not lie in the gap at all, given the error of the correction for the cell's size.", "The charge +1 is stable by only 0.09 eV, which is within this method's error, so it may not be stable at all."]}, "run_times": {"this_property": ["Our DFT code, r²SCAN single point, 2 runs (3 atoms): 6 s (196 k-points) and 7 s (578 k-points) on 4 vCPUs (AMD EPYC).", "Our DFT code, r²SCAN single point with band energies, 3 runs (3 atoms): from 7 s (196 k-points, bands at 95 k-points) to 7 s (256 k-points, bands at 4 k-points) on 4 vCPUs (AMD EPYC), summing to 21 s.", "Our DFT code, HSE06 single point with band energies (3 atoms, 256 k-points, bands at 4 k-points): 49 s on 16 vCPUs (AMD EPYC).", "Our DFT code, r²SCAN DFPT Γ-point phonons, permittivity and Born charges with their ground state (3 atoms, 338 k-points, further k-points of its own for the field's response): 42 s on 4 vCPUs (AMD EPYC).", "pydefect, finite-size charge corrections, 22 runs: 2 to 4 s each on 4 vCPUs, summing to 59 s.", "Its runs, timed or not, include those on the perfect crystal, and the semilocal search for the defect's structures."]}}